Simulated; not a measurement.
{"formula": "Cu2ZnSnSe4", "space_group": "I-42m", "property": "relaxed structure and ground state", "method": {"name": "vdW-DF-cx", "program": "VASP 6.6.1", "in_general": "The crystal is relaxed with density functional theory in VASP, a plane-wave PAW code, using vdW-DF-cx, a nonlocal van der Waals functional, with spin. DFT starts from a learned potential's guess (PET-MAD or PET-OMat) where that lies near the starting structure, and from the starting structure too where the guess goes far. A few collinear magnetic orders are tried wherever a moment survives, and the relaxation keeps the starting symmetry unless such an order lowers it. All this is at 0 K, for perfectly ordered crystals, without zero-point energy, spin–orbit coupling or a Hubbard U. VASP gives the energies, forces and stresses, and our own optimiser moves the atoms and the cell, with the stress corrected for the finite cutoff."}, "values": {"volume_Å3_per_atom": 23.01, "density_g_per_cm3": 5.66, "formation_energy_eV_per_atom": -0.337, "band_gap_eV": 0.0, "magnetic_order": "none"}, "structure": {"cell": {"a": 5.687, "c": 11.384}, "sites": [["Cu", "4d", 0, 0.5, 0.25], ["Zn", "2a", 0, 0, 0], ["Sn", "2b", 0, 0, 0.5], ["Se", "8i", 0.2396, 0.2396, 0.1356]], "relaxed_in": "vdW-DF-cx", "starting_structure": "a calculated one from the Materials Project", "before_relaxation": {"space_group": "I-42m", "cell": {"a": 5.758, "c": 11.521}, "sites": [["Cu", "4d", 0, 0.5, 0.25], ["Zn", "2a", 0, 0, 0], ["Sn", "2b", 0, 0, 0.5], ["Se", "8i", 0.2409, 0.2409, 0.1352]]}}, "notes_on_the_results": {"notes": ["Relaxed Cu₂ZnSnSe₄: space group I-42m, 8 atoms in the primitive cell, 23.01 Å³ per atom, 5.66 g/cm³", "Neighbours: Cu has 4 Se at 2.40 Å [CuSe₄ tetrahedron, angles 107 to 114°]. Zn has 4 Se at 2.47 Å [ZnSe₄ tetrahedron, angles 103 to 113°]. Sn has 4 Se at 2.60 Å [SnSe₄ tetrahedron]. Se has 2 Cu at 2.40 Å, 1 Zn at 2.47 Å and 1 Sn at 2.60 Å.", "Formation energy: −0.337 eV per atom, from fcc Cu (space group Fm-3m), hcp Zn (space group P6_3/mmc), white Sn (space group I4_1/amd; vdW-DF-cx puts this form 56 meV per atom lower than grey Sn) and trigonal Se (space group P3_121).", "Magnetism: no moments. No lower state came from starting with parallel spins.", "Band gap (vdW-DF-cx): none, as the valence and conduction bands overlap, by at least 0.06 eV. The density of states at the Fermi level, averaged over about 0.1 eV, is 0.04 per eV per atom."], "on_the_method": {"caveats": ["This is the stannite ordering. Neutron studies find the kesterite ordering, with Cu and Zn partly mixed."]}}, "run_times": {"this_calculation": ["VASP, vdW-DF-cx single point, 4 runs (8 atoms): from 32 s (147 k-points, light settings) to 63 s (147 k-points, spin-polarised, light settings) on 16 vCPUs, summing to 3.2 min.", "The learned potential PET-OMat, finite-difference Hessian to precondition DFT's relaxation (8 atoms): 14 s on 4 vCPUs (AMD EPYC).", "VASP, vdW-DF-cx relaxation (8 atoms, 147 k-points, 3 steps): 2.1 min on 16 vCPUs (Intel Xeon).", "VASP, vdW-DF-cx single point with band energies (8 atoms, 245 k-points, bands at 247 k-points): 3.0 min on 16 vCPUs (Intel Xeon).", "Together these used 2.2 vCPU-hours."]}}